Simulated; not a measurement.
{"formula": "NbI5", "space_group": "P-1", "property": "an insulator's band gap by Slater's half-occupation idea, a semilocal stand-in for GW", "method": {"name": "the DFT-1/2 method, starting from the crystal as relaxed in r²SCAN+rVV10", "program": "VASP 6.6.1; Quantum ESPRESSO 7.5 for the free atoms' tabulated potentials", "run_in": "PBEsol-1/2", "in_general": "Ferreira, Marques and Teles's method (2008) adds to PBEsol the change in an atom's potential on losing half an electron, cut off to give the widest gap. It is self-consistent, without spin–orbit coupling. Against Tran and Blaha's measured gaps (2017), ours average 0.3 eV too wide for 32 semiconductors (at worst 1.0), and too narrow for five wide-gap oxides (0.5), seven wide-gap halides (1.0), and copper(I) oxide and halides (0.9). Quantum ESPRESSO's atomic code gives that change in the potential, and VASP the levels. Our own scripts trim the change, add it to the PAW data, choose the shells and radii, and find the band edges.", "caveats": ["Its base functional and its rule for d shells were kept here partly because the alternatives overshot measured gaps further, and this crystal may have been among those compared."]}, "structure": {"cell": {"a": 7.031, "b": 7.623, "c": 10.353, "alpha": 108.98, "beta": 90.95, "gamma": 116.28}, "sites": [["Nb", "2i", 0.1069, 0.2231, 0.2236], ["I", "2i", 0.0759, 0.8129, 0.558], ["I", "2i", 0.1272, 0.6113, 0.85], ["I", "2i", 0.2479, 0.1897, 0.9542], ["I", "2i", 0.3167, 0.0052, 0.2507], ["I", "2i", 0.4606, 0.592, 0.3369]], "relaxed_in": "r²SCAN+rVV10", "starting_structure": "a measured one from the Crystallography Open Database"}, "values": {"band_gap_in_PBEsol-1/2_in_eV": 1.32, "excess_of_the_least_direct_gap_over_the_band_gap_in_PBEsol-1/2_in_eV": 0.07}, "notes_on_the_results": {"notes": ["Band gap in PBEsol-1/2, by VASP, on the structure that r²SCAN+rVV10 gave: 1.32 eV, indirect, from a point near k = (−0.08, 0.07, 0.01) to a point near k = (0.3, 0.18, −0.32). The least direct gap is 1.39 eV, at a point near k = (0.08, −0.06, 0.02). Here k is in the reciprocal axes of the conventional cell.", "In plain PBEsol, the valence top's projection on the atoms' orbitals is 97% I p. Half an electron was taken from I 5p.", "The radius was scanned on a coarser k-mesh, where plain PBEsol gives a gap of 0.68 eV. With I 5p's potential cut off at 1.73, 2.02 and 2.37 Å, the gap is 1.17, 1.31 and 1.29 eV, so 2.14 Å was taken, at the peak of a curve through those.", "With the correction, the projection is 99% I p at the valence top, and 79% Nb d and 18% I p at the conduction bottom.", "Band gap in r²SCAN+rVV10 itself, by our DFT code in the ground state: 0.87 eV, indirect, from Γ to a point near k = (0.33, 0.14, −0.34)."]}, "run_times": {"this_calculation": ["VASP, PBEsol-1/2 ground state and band-edge search, with the coarser runs that choose the correction (12 atoms, 48 k-points): 5.2 min on 16 vCPUs (Intel Xeon)."]}}